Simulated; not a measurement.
{"formula": "Sr2BiFeO6", "space_group": "I4/m", "property": "band gap and magnetic moments under pressure", "method": {"name": "r²SCAN+U (U = 2.5 eV on Fe), from cells of slightly less and more volume with the shape and atoms relaxed, at 0 K", "program": "dft", "known_error": "In our tests of r²SCAN on nine mostly stiff crystals without moments, the gap's dE/d ln V was on average 1.0 eV from the measured one and its dE/dP 7 meV per GPa, though a soft crystal's error per GPa can be many times that, and those tests say nothing of a magnet's slopes."}, "notes": ["The slopes leave out spin–orbit coupling, which can change them.", "The remaining notes are on the crystal's structure and ground state.", "In our tests on oxides, the gap in r²SCAN with a U missed measured ones by 0.5 eV on average, and was about as often too wide as too narrow.", "r²SCAN+U can choose the wrong magnetic order, or give one to a crystal that really has none."], "caution": "Some of these results are doubtful; see the notes after them.", "structure": {"cell": {"a": 5.676, "c": 8.215}, "sites": [["Sr", "4d", 0, 0.5, 0.25], ["Bi", "2a", 0, 0, 0], ["Fe", "2b", 0, 0, 0.5], ["O", "4e", 0, 0, 0.255], ["O", "8h", 0.2039, 0.3076, 0]], "relaxed_in": "r²SCAN+U (U = 2.5 eV on Fe)", "starting_structure": "a calculated one from the Alexandria database"}, "values": {"gap_slope_with_pressure_meV_per_GPa": null, "gap_slope_with_log_volume_eV": null, "least_direct_gap_slope_with_log_volume_eV": -3.28, "log_moment_slope_with_log_volume": 0.0, "hydrostatic_bulk_modulus_GPa": 146}, "ground_state": {"method": "r²SCAN+U", "program": "dft", "energy_above_hull_meV_per_atom": 6, "band_gap_eV": 1.08, "band_gap_with_spin_orbit_eV": 1.09, "magnetic_order": "antiferromagnetic"}, "notes_on_the_results": {"notes": ["With 2% less and more volume (steps of 0.02 in ln V), and the shape and atoms relaxed, in the same magnetic order, the pressure changes by +3.05 and −2.78 GPa, which is a bulk modulus of 146 GPa. Each 1% of volume changes a by 0.37% and c by 0.27%.", "The r²SCAN+U gap changes by +11 meV when squeezed and by −28 meV when stretched. Those make no single slope, as the bottom of the conduction bands moves to another k-point when stretched. The squeezed side alone gives a dE/d ln V of −0.53 eV and the stretched side −1.39, and neither counts as a result.", "The least direct gap changes by +66 meV when squeezed and by −65 meV when stretched, so its dE/d ln V is −3.28 eV and its dE/dP is 22.5 meV per GPa.", "The integral of the spin density's size, which is 0.48 μB per atom, changes by −0.01% when squeezed and by 0.00% when stretched, so d ln m/d ln V is 0.00.", "Its elastic constants didn't settle whether the structure is mechanically stable, and these results are for it with its symmetry kept.", "The remaining notes are on the crystal's structure and ground state.", "The crystal lies 6 meV per atom above another structure of this formula, one from Alexandria in space group P2_1/c.", "In rougher runs, whose k-points may differ, another magnetic order lies only 2.7 meV per Fe above the one that is given, and has a gap in r²SCAN+U that is about 0.4 eV wider."]}, "run_times": {"this_property": ["r²SCAN+U relaxation in a fixed cell, 5 runs (20 atoms, 150 k-points, spin-polarised): from 12 s (1 step) to 20 s (3 steps) on 16 vCPUs (AMD EPYC), summing to 82 s.", "r²SCAN+U single point with band energies, 3 runs (20 atoms, 150 k-points, spin-polarised): from 12 s (bands at 16 k-points) to 16 s (bands at 29 k-points) on 16 vCPUs (AMD EPYC), summing to 40 s.", "Together these used 33 vCPU-minutes."]}}